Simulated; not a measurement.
{"formula": "Fe4Ni15As", "space_group": "P4/mmm", "property": "orbital make-up of the electronic states", "method": {"name": "r²SCAN, with Löwdin's projections of the states", "program": "our DFT code", "known_error": "In our tests on 61 crystals, our DFT code and VASP agreed within 0.05 eV on a centre and 1 point on a share nine times in ten, but another choice of orbitals often changes a share by 10 to 60% of itself, and typically moves a centre by 0.1 eV, or by 0.3 for an early metal's d and 0.7 for a metal's p."}, "notes": ["Our DFT code projects the states on free atoms' orbitals, made orthogonal by Löwdin's method, and our own script averages over energy, so counts and shares are approximate.", "A shell's centre is the mean energy of the middle 80% of its filled states, over all its element's atoms, and its marks are the means around their 10% and 90% points. Its count includes its share of the bonds, so a formally empty shell has one too.", "Energies are from the Fermi level, and states are counted down to −12 eV, or −17 for As 4s and As 4p. A shell may have gaps between its marks, so its centre is a mean and needn't be a level. Weight in a distant band can pull a mark far out, and the centre too.", "Densities of states are of both spins, and are converged to about 5%, except beside narrow peaks and in dips. Those at the Fermi level are averaged over about 0.1 eV, so beside a steep edge they take in its tail.", "The rest of the states lies in shells that aren't named, such as most elements' outer s, or in no orbital, as between the atoms. Most metals' empty p shells aren't projected on, so their neighbours' counts and shares take in part of that weight.", "The remaining notes are on the crystal's structure and ground state.", "r²SCAN puts the magnetic metals Cr, Fe and Co too low in energy beside many of their compounds, so one that has been made can seem unstable, most of all where that element is among its competing phases.", "r²SCAN can give a metal moments that are too large, or that the real one lacks, and can choose the wrong order."], "caution": "The crystal's structure or ground state is in some doubt; see the notes after the results.", "structure": {"cell": {"a": 3.522, "c": 17.649}, "sites": [["Fe", "2g", 0, 0, 0.2027], ["Fe", "2g", 0, 0, 0.4007], ["Ni", "1c", 0.5, 0.5, 0], ["Ni", "2e", 0, 0.5, 0.5], ["Ni", "2h", 0.5, 0.5, 0.2015], ["Ni", "2h", 0.5, 0.5, 0.4006], ["Ni", "4i", 0, 0.5, 0.1032], ["Ni", "4i", 0, 0.5, 0.3014], ["As", "1a", 0, 0, 0]], "relaxed_in": "r²SCAN", "starting_structure": "a calculated one from the Alexandria database"}, "values": {"filled_shells": {"Fe 3d": {"electrons_per_atom": 6.6, "centre_eV": -3.87, "lower_mark_eV": -5.6, "upper_mark_eV": -1.5}, "Ni 3d": {"electrons_per_atom": 8.8, "centre_eV": -2.46, "lower_mark_eV": -4.4, "upper_mark_eV": -1.0}, "As 4s": {"electrons_per_atom": 1.7, "centre_eV": -12.62, "lower_mark_eV": -14.1, "upper_mark_eV": -4.8}, "As 4p": {"electrons_per_atom": 3.8, "centre_eV": -5.68, "lower_mark_eV": -7.9, "upper_mark_eV": -1.9}}, "states_at_the_fermi_level_per_eV_per_atom": 0.63, "mean_states_per_eV_per_atom_in_ranges_from_the_fermi_level": {"−1.5 to 0 eV": 1.17, "−0.3 to 0 eV": 0.51, "0 to 0.3 eV": 0.71, "0 to 1.5 eV": 0.89}, "shares_at_the_fermi_level_percent": {"Ni 3d": 79, "Fe 3d": 8, "As 4p": 2, "the rest": 10}, "states_at_the_fermi_level_per_eV_per_atom_of_its_element": {"Fe 3d": 0.25, "Ni 3d": 0.66, "As 4s": 0.031, "As 4p": 0.31}}, "ground_state": {"method": "r²SCAN", "program": "our DFT code", "energy_above_hull_meV_per_atom": 16, "magnetic_order": "ferromagnetic", "kind_of_order_is_decided_in_this_method": false}, "notes_on_the_results": {"notes": ["Within 1.5 eV of the Fermi level the density of states, per eV and atom and averaged over about 0.1 eV, is highest (3.06) at the lower end of that range. Within 1.5 eV of the Fermi level it is lowest (0.39) at the upper end of that range.", "The remaining notes are on the crystal's structure and ground state.", "The magnetic order is undecided, since the lowest states are too close to rank with confidence."]}, "run_times": {"this_property": ["Our DFT code, r²SCAN single point with density of states (20 atoms, 300 k-points, 1,444-point k-mesh for the density of states, spin-polarised): 4.5 min on 16 vCPUs (Intel Xeon)."]}}